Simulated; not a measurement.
{"formula": "InGa2Sb3", "space_group": "Cc", "property": "Seebeck coefficient against doping and temperature", "of": {"carriers": "holes"}, "method": {"name": "Boltzmann equation at a constant relaxation time, on r²SCAN's bands with spin–orbit coupling and without rVV10", "program": "The DFT code and BoltzTraP2 26.3.1", "known_error": "In our tests on six undoped semimetals at 300 K, it had the wrong sign in four, and missed the measured coefficients by 9 to 177 μV/K. In later tests with the DFT code on ScAs and WSi₂, whose bands overlap by over 1 eV, it had the right signs, and missed their small coefficients by up to 7 μV/K. In our tests on 18 doped crystals with gaps under 1 eV in r²SCAN, it missed 76 measured coefficients by 24 μV/K in the median, and nine in ten by under 100."}, "notes": ["BoltzTraP2 interpolated the bands from 269 k-points that symmetry leaves distinct, and misses further points near the edges by about 3 meV.", "The undoped values hang on the gap, and the coefficient above all on the assumption that electrons and holes have the same relaxation time. At 300 K they hold only for a perfect crystal, since a real one's defects can outnumber so few carriers.", "Each mass is that of one parabolic band with as many holes and the same conductivity or Seebeck coefficient. Those are of the holes alone, and count the undoped crystal's own among them.", "The values without an axis are for grains of all orientations side by side. In so low a symmetry the axes are the conductivity's principal ones, which are found anew at each doping and temperature.", "While one sign of carrier conducts, the coefficient depends on how the relaxation time changes with energy, and not on its length. The second set of values has scattering in proportion to the density of states, which in doped crystals missed measurements by more, nearly always falling short, and sometimes had the wrong sign.", "Doping only moves the Fermi level in the static crystal's bands, which is crude at 10²¹ per cm³. Phonon drag and polarons are left out, and whether the crystal can be so doped or so heated isn't calculated.", "The remaining notes are on the crystal's structure and ground state.", "The ground state's two gaps alone don't show whether spin–orbit coupling has inverted the bands.", "With spin–orbit coupling a gap in r²SCAN+rVV10 is usually too narrow, unless the bands are inverted, so it needn't be nearer the real one than the gap without."], "caution": "Some of these results are doubtful; see the notes after them.", "values": {"net_doping_per_cm3": [1e+18, 1e+19, 1e+20, 1e+21], "seebeck_coefficient_microvolt_per_K": {"300 K": [336, 202, 67, null], "600 K": [-13, 262, 126, null], "900 K": [-112, 152, 172, null]}, "seebeck_coefficient_with_scattering_by_density_of_states_microvolt_per_K": {"300 K": [-295, 91, 34, null], "600 K": [-109, -193, 48, null], "900 K": [-69, -127, -31, null]}, "seebeck_coefficient_by_axis_microvolt_per_K": {"best conducting": {"300 K": [333, 197, 68, null], "600 K": [-5, 261, 128, null], "900 K": [-119, 160, 175, null]}, "second": {"300 K": [337, 204, 66, null], "600 K": [-18, 261, 124, null], "900 K": [-104, 145, 171, null]}, "third": {"300 K": [339, 206, 67, null], "600 K": [-17, 262, 125, null], "900 K": [-112, 150, 170, null]}}, "conductivity_over_relaxation_time_1e18_per_ohm_m_s": {"300 K": [0.092, 0.86, 7.8, null], "600 K": [0.35, 0.85, 7.5, null], "900 K": [1.1, 1.1, 7.1, null]}, "conductivity_over_relaxation_time_by_axis_1e18_per_ohm_m_s": {"best conducting": {"300 K": [0.1, 0.93, 8.2, null], "600 K": [0.36, 0.91, 8.0, null], "900 K": [1.1, 1.2, 7.6, null]}, "second": {"300 K": [0.089, 0.83, 7.7, null], "600 K": [0.35, 0.83, 7.3, null], "900 K": [1.1, 1.1, 6.9, null]}, "third": {"300 K": [0.085, 0.8, 7.6, null], "600 K": [0.34, 0.81, 7.2, null], "900 K": [1.1, 1.1, 6.8, null]}}, "undoped_seebeck_coefficient_microvolt_per_K": {"300 K": -160, "600 K": -114, "900 K": -142}, "undoped_seebeck_coefficient_with_scattering_by_density_of_states_microvolt_per_K": {"300 K": -142, "600 K": -70, "900 K": -61}, "undoped_seebeck_coefficient_by_axis_microvolt_per_K": {"best conducting": {"300 K": -156, "600 K": -112, "900 K": -151}, "second": {"300 K": -162, "600 K": -115, "900 K": -133}, "third": {"300 K": -162, "600 K": -116, "900 K": -142}}, "undoped_conductivity_over_relaxation_time_1e18_per_ohm_m_s": {"300 K": 0.083, "600 K": 0.46, "900 K": 1.2}, "undoped_conductivity_over_relaxation_time_by_axis_1e18_per_ohm_m_s": {"best conducting": {"300 K": 0.087, "600 K": 0.47, "900 K": 1.2}, "second": {"300 K": 0.082, "600 K": 0.46, "900 K": 1.1}, "third": {"300 K": 0.081, "600 K": 0.45, "900 K": 1.1}}, "undoped_carriers_of_each_sign_per_cm3": {"300 K": 5.5e+16, "600 K": 5.9e+17, "900 K": 2.9e+18}, "fermi_level_below_the_valence_band_top_eV": {"300 K": [-0.04, 0.03, 0.17, null], "600 K": [-0.14, -0.03, 0.15, null], "900 K": [-0.19, -0.1, 0.12, null]}, "conductivity_mass_in_electron_masses": {"300 K": [0.33, 0.33, 0.36, null], "600 K": [0.35, 0.35, 0.38, null], "900 K": [0.37, 0.37, 0.4, null]}, "seebeck_mass_in_electron_masses": {"300 K": [0.45, 0.46, 0.5, null], "600 K": [0.48, 0.48, 0.52, null], "900 K": [0.51, 0.52, 0.55, null]}, "highest_power_factor_over_relaxation_time_1e10_W_per_m_K2_s": {"300 K": 4.0, "600 K": 13, "900 K": 26}, "doping_at_that_power_factor_per_cm3": {"300 K": 3e+19, "600 K": 8e+20, "900 K": 9e+20}, "seebeck_coefficient_at_that_power_factor_microvolt_per_K": {"300 K": 128, "600 K": 52, "900 K": 75}, "with_a_coefficient_of_at_least_100_microvolt_per_K": {"highest_power_factor_over_relaxation_time_1e10_W_per_m_K2_s": {"600 K": 12, "900 K": 25}, "doping_at_that_power_factor_per_cm3": {"600 K": 1e+20, "900 K": 4e+20}, "seebeck_coefficient_at_that_power_factor_microvolt_per_K": {"600 K": 117, "900 K": 101}}, "gap_of_these_bands_eV": 0.11}, "structure": {"cell": {"a": 7.64, "b": 13.249, "c": 7.629, "beta": 109.3}, "sites": [["In", "4a", 0, 0.0855, 0], ["Ga", "4a", 0.0002, 0.4168, -0.0002], ["Ga", "4a", 0.4995, 0.246, 0.9993], ["Sb", "4a", 0.3652, 0.4079, 0.1119], ["Sb", "4a", 0.3684, 0.2412, 0.6294], ["Sb", "4a", 0.3898, 0.0817, 0.1312]], "relaxed_in": "r²SCAN+rVV10", "starting_structure": "a calculated one from the Alexandria database"}, "ground_state": {"method": "r²SCAN+rVV10", "program": "dft", "energy_above_hull_meV_per_atom": 7, "magnetic_order": "none"}, "notes_on_the_results": {"notes": ["The undoped crystal's own electrons and holes change the coefficient by 10 μV/K or more up to 10¹⁸ per cm³ at 300 K, up to 10¹⁹ at 600 K and up to 10¹⁹ at 900 K, and the second set's often at heavier doping and lower temperature too. Those values, of which some even have their sign reversed, hang on the gap, and on giving electrons and holes the same relaxation time. r²SCAN usually makes a gap too narrow. HSE06 gives these bands a gap of 0.40 eV.", "The bands have a gap of 0.11 eV, against a gap of 0.32 eV without spin–orbit coupling. A narrow gap or an overlap can change much with the method, and these results with it.", "Within 0.3 eV of their top, the valence bands have maxima at Γ (one valley, shared by 2 bands).", "A null Seebeck coefficient at one doping is where the Fermi level would lie over 0.5 eV beyond the gap, which wasn't calculated.", "The highest power factor is sought among the dopings of 10¹⁷ to 10²¹ per cm³ that give the coefficient the carriers' own sign, and leave the Fermi level within 0.5 eV of the gap. At 600 K it is still rising at one of those limits. At 600 and 900 K its coefficient is under 100 μV/K in size, so the carriers' own conduction of heat would leave a poor thermoelectric.", "The remaining notes are on the crystal's structure and ground state.", "In r²SCAN+rVV10, a gap as narrow as this crystal's is often half the real one, or less."]}, "run_times": {"this_property": ["r²SCAN single point, 2 runs (12 atoms): 6 s (3×3×3 k-mesh) and 38 s (5×5×5 k-mesh) on 4 vCPUs.", "r²SCAN single point with band energies, 3 runs (12 atoms, 4×4×4 k-mesh): from 14 s (bands at 5 k-points) to 68 s (bands at 94 k-points) on 4 vCPUs, summing to 1.7 min.", "r²SCAN+SOC single point with band energies, 4 runs (12 atoms, 60 k-points): from 36 s (bands at 12 k-points) to 2.5 min (bands at 134 k-points) on 16 vCPUs (AMD EPYC), summing to 6.2 min.", "BoltzTraP2, band interpolation and Boltzmann transport (12 atoms, 16 bands, 269 irreducible k-points): 15 s on 4 vCPUs (AMD EPYC).", "BoltzTraP2, band interpolation and search for valleys (12 atoms, 16 bands, 269 irreducible k-points): 9 s on 4 vCPUs (AMD EPYC).", "Together these used 1.8 vCPU-hours."]}}